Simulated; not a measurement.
{"formula": "GdZnPO", "space_group": "R-3m", "property": "band gap and magnetic moments under pressure", "method": {"name": "r²SCAN, from cells of slightly less and more volume with the shape and atoms relaxed, at 0 K", "program": "dft", "known_error": "In our tests of r²SCAN on nine mostly stiff crystals without moments, the gap's dE/d ln V was on average 1.0 eV from the measured one and its dE/dP 7 meV per GPa, though a soft crystal's error per GPa can be many times that, and those tests say nothing of a magnet's slopes."}, "notes": ["The remaining notes are on the crystal's structure and ground state.", "The gap in r²SCAN is typically 20 to 30% too narrow, by our tests.", "r²SCAN can choose the wrong magnetic order, or give one to a crystal that really has none."], "caution": "The crystal's structure or ground state is in some doubt; see the notes after the results.", "structure": {"cell": {"a": 3.91, "c": 30.517}, "sites": [["Gd", "6c", 0, 0, 0.1196], ["Zn", "6c", 0, 0, 0.3037], ["P", "6c", 0, 0, 0.387], ["O", "6c", 0, 0, 0.1946]], "relaxed_in": "r²SCAN", "starting_structure": "a calculated one from the Materials Project"}, "values": {"gap_slope_with_pressure_meV_per_GPa": 16.3, "gap_slope_with_log_volume_eV": -1.73, "least_direct_gap_slope_with_log_volume_eV": -1.9, "log_moment_slope_with_log_volume": 0.02, "hydrostatic_bulk_modulus_GPa": 106}, "ground_state": {"method": "r²SCAN", "program": "dft", "energy_above_hull_meV_per_atom": 0, "band_gap_eV": 1.35, "magnetic_order": "antiferromagnetic"}, "notes_on_the_results": {"notes": ["With 2% less and more volume (steps of 0.02 in ln V), and the shape and atoms relaxed, in the same magnetic order, the pressure changes by +2.22 and −2.03 GPa, which is a bulk modulus of 106 GPa. Each 1% of volume changes a by 0.31% and c by 0.38%.", "The r²SCAN gap changes by +32 meV when squeezed and by −37 meV when stretched, so dE/d ln V is −1.73 eV and dE/dP is 16.3 meV per GPa.", "The least direct gap changes by +36 meV when squeezed and by −40 meV when stretched, so its dE/d ln V is −1.90 eV and its dE/dP is 17.9 meV per GPa.", "The integral of the spin density's size, which is 1.77 μB per atom, changes by −0.04% when squeezed and by +0.04% when stretched, so d ln m/d ln V is 0.02.", "The remaining notes are on the crystal's structure and ground state.", "Learned potentials relaxed some other structures of this formula and put them higher, and DFT didn't calculate them, so one may still be lower."]}, "run_times": {"this_property": ["r²SCAN relaxation in a fixed cell, 7 runs (16 atoms, 160 k-points, spin-polarised): from 23 s (2 steps) to 40 s (4 steps) on 16 vCPUs (AMD EPYC), summing to 3.7 min.", "r²SCAN single point with band energies, 3 runs (16 atoms, 160 k-points, bands at 43 k-points, spin-polarised): 18 to 31 s each on 16 vCPUs (AMD EPYC), summing to 71 s.", "Together these used 78 vCPU-minutes."]}}